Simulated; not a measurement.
{"formula": "Li5OsO5", "space_group": "C2/m", "property": "Mössbauer parameters", "of": {"nucleus": "189Os"}, "method": {"name": "r²SCAN", "program": "dft", "known_error": "These runs use the DFT code's usual PAW data, as the ground state did."}, "notes": ["The parameters are for atoms at rest. Velocities are for the γ ray of 36.2 keV. The coupling is eQVzz, for the ground level's tabulated quadrupole moment Q of +860 mb (Stone, IAEA, INDC(NDS)-0833, 2021).", "The hyperfine field rests on the calculated magnetic order, leaves out its orbital and dipolar parts, which can be as large, and isn't given as a value. It has hardly been tested at this nucleus, and may be several times off.", "The isomer shift is against a source of ¹⁸⁹Ir, from the density at the nucleus by a straight line that is fitted to the measured shifts of 5 sites. So few sites, none of them in an alloy, make the known error itself unsure, and three of them are complex ions, which we calculated in salts of our own choice. We haven't compared this nucleus's calculated couplings with measured ones.", "Spin–orbit coupling is left out, which can move the gradients at and beside Os. In our tests it moved some heavy elements' by next to nothing, and Bi's in Bi₂Se₃ by over half.", "The gradients are those of the magnetic state, whose order, uneven filling of the orbitals or slight distortion can give a site a gradient or an asymmetry that the structure's symmetry forbids.", "The gradient at Os depends on how its open d shell is filled, which spin–orbit coupling, left out here, can change. In our tests on four salts of Fe with nearly degenerate d orbitals, the splittings were mostly 1.6 to 3 times too large.", "The remaining notes are on the crystal's structure and ground state.", "With spin–orbit coupling a gap in r²SCAN is usually too narrow, so it needn't be nearer the real one than the gap without.", "The magnetic orders were compared without spin–orbit coupling, which is strong on Os, and can change which is lowest.", "r²SCAN can choose the wrong magnetic order, or give one to a crystal that really has none."], "caution": "The crystal's structure or ground state is in some doubt; see the notes after the results.", "structure": {"cell": {"a": 9.688, "b": 3.847, "c": 5.792, "beta": 108.29}, "sites": [["Li", "2a", 0, 0, 0], ["Li", "4i", 0.2862, 0, 0.1522], ["Li", "4i", 0.305, 0, 0.6403], ["Os", "2c", 0, 0, 0.5], ["O", "2d", 0, 0.5, 0.5], ["O", "4i", 0.1457, 0, 0.3257], ["O", "4i", 0.1539, 0, 0.8191]], "relaxed_in": "r²SCAN", "starting_structure": "a calculated one, made by putting other elements into a structure from the Materials Project or the Crystallography Open Database and relaxing it with the learned potential PET-OMat"}, "values": {"sites": {"Os": {"isomer_shift_mm_per_s": -0.03, "quadrupole_coupling_mm_per_s": 9.11, "Vzz_1e21_V_per_m2": 12.8, "asymmetry": 0.23, "Vzz_axis": "along b (towards a neighbouring O)", "contact_hyperfine_field_T": null}}}, "ground_state": {"method": "r²SCAN", "program": "dft", "energy_above_hull_meV_per_atom": 0, "magnetic_order": "antiferromagnetic"}, "notes_on_the_results": {"notes": ["At Os the calculation gives a contact hyperfine field of size 96.0 T.", "By Löwdin's projections in the DFT code, Os's d orbitals hold 5.77 electrons, and dxy + dx²−y² − (dxz + dyz)/2 − dz² is +0.08, with z along the axis of Vzz. These counts move charge from anions to cations, so they compare only between sites with like neighbours, and to about 0.03 electron. A positive imbalance makes Vzz more positive, but uneven p orbitals, which aren't counted, often outweigh it.", "The remaining notes are on the crystal's structure and ground state.", "Without a U, the gap in r²SCAN of a compound with moments on an open d shell can be several times too narrow."]}, "run_times": {"this_property": ["r²SCAN single point with electric field gradients (22 atoms, 210 k-points, spin-polarised): 48 s on 4 vCPUs (Intel Xeon).", "r²SCAN single point (22 atoms, 210 k-points, spin-polarised): 36 s on 16 vCPUs (Intel Xeon).", "Together these used 13 vCPU-minutes."]}}